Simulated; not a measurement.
{"title": "SiCl₃CH₃(g) → SiCl₂CH₃* + Cl*, at two bonded surface atoms (bare Si and bare C) on otherwise H-covered 4H-SiC(11-20)", "sort": "dissociative adsorption", "process": "epitaxy on 4H-SiC from the vapour, or its doping, pretreatment or contamination", "equation": "SiCl₃CH₃(g) → SiCl₂CH₃* + Cl*", "surface": "H-covered 4H-SiC(11-20): the unreconstructed a-plane. Each dangling bond bears H, except at the reacting site. The site is two bonded surface atoms (Si and C), which are bare. What it costs to uncover a site isn't counted. In the equation, * marks a group on the surface.", "molecules": ["methyltrichlorosilane"], "series": [{"series": "dissociative adsorption, as the reaction changes (crystal: 4H-SiC; face: (11-20); cover of the other sites: H; at two bonded surface atoms (bare Si and bare C))", "what_changes": "the reaction", "here": "SiCl₃CH₃(g) → SiCl₂CH₃* + Cl*"}, {"series": "dissociative adsorption, as the face changes (reaction: SiCl₃CH₃(g) → SiCl₂CH₃* + Cl*; crystal: 4H-SiC; cover of the other sites: H)", "what_changes": "the face", "here": "(11-20), at two bonded surface atoms (bare Si and bare C)"}], "method": {"slab": "The slab has 5 atomic layers, and was built at the bulk's r²SCAN+rVV10 lattice constants. Its lowest layer is held, as is the underside's ending of H. The top's reconstruction and cover were chosen, and weren't tested against others. For this record DFT relaxed all but the 32 held atoms of the slab's 110 (Si₄₀C₄₀H₃₀), in a periodic cell of 10.65 by 10.07 Å at 90° (1.07 nm²) that is 25 Å high. Any DFT that went into making the slab beforehand, as for its lattice constants, was done in our DFT code, another plane-wave PAW code.", "dft": "Plane-wave PAW DFT in VASP 6.6.1, with a cutoff of 500 eV, a 2×2 mesh of k-points shifted from Γ by 0.5 and 0.5 of a step, Gaussian smearing of 0.02 eV and a dipole correction. Each gas is one molecule in a box, at the same cutoff. The PAW datasets are VASP's C_GW_new, Cl_h, H_GW and Si, whose projectors are applied in real space on slabs. Structures were converged on r²SCAN+rVV10's own forces, to 0.03 eV/Å unless a doubt says otherwise, by our optimiser, in which a learned potential only chooses the next point. Each energy is then a single point from a fresh start, with its total moment held at a whole number. Where a closed shell on a slab had orbitals that polarise easily, or a narrow gap, a start with opposed moments was tried too, and a triplet if that won, if the gap was narrow or, in r²SCAN+rVV10, if one atom had filled and empty levels close together. A molecule with a small gap was tried at other total moments. Other methods began from r²SCAN+rVV10's moments, and on a slab kept an open shell's total. The lowest state is given, and that search can miss a lower one. The values in HSE06-D3(BJ), rev-vdW-DF2 and RPBE are such single points on r²SCAN+rVV10's structures, and not those methods' own minima or saddles. RPBE has no dispersion term, so can put a state that dispersion binds, as it does a large adsorbed molecule, far too high. Short launches in RPBE start each run, seed its spins, and print the charges of r²SCAN+rVV10's orbitals, which they then hold still. Their energies and forces, of which VASP can warn, aren't used.", "search": "Paths were searched with the potential PET-MAD (PET-MAD-S 1.6, learned from r²SCAN without spin), with D3(BJ) added. From 2 choices of reacting atoms it relaxed 111 poses with the bonds half made, tried to climb from 11 of them to saddles, and drove the bonds from 10 other starts, and found 10 paths, repeats included. The choices were of these sorts: SiCl₂CH₃ goes to the Si atom and Cl to the C atom; SiCl₂CH₃ goes to the C atom and Cl to the Si atom. 2 of the lowest paths were then tried in DFT. The record gives one that runs downhill from the gas if there is one, and otherwise the lowest, preferring those without side reactions. Each saddle has a negative curvature in DFT, and was followed down on both sides. A lower path, or another reaction altogether, may exist. Any barrier between the gas and the path's start wasn't searched for in DFT.", "clusters": "A value “on a cluster” is the slab's in HSE06-D3(BJ), plus the named method's less HSE06-D3(BJ)'s on C12H29Cl3Si11, which is cut from each structure around the reacting atoms, with H on its 22 cut bonds. A gas is its own cluster. Those runs are PySCF's, all-electron and scalar-relativistic (X2C), with density fitting and no counterpoise correction. The functionals are in x2c-TZVPPall with added diffuse functions, and the VV10 and rVV10 terms are evaluated on densities that were converged without them. Whatever the cluster leaves out, such as most of a molecule's binding by dispersion, stays the hybrid's. As a test of the cut, the change from r²SCAN+rVV10 to HSE06-D3(BJ) in the barrier differs by 0.06 eV between cluster and slab, or 11% of that value. In six other cases, ωB97M-V's values on a cluster lay a mean 0.07 eV (6%) from its values on the whole slab in our DFT code, mostly binding more, and 0.19 eV (25%) for one adsorption.", "zero_point_terms": "They are harmonic, from the vibrations of 19 atoms at and around the reacting bonds, with all the others held. Each is for r²SCAN+rVV10's own states, and needn't suit a method whose value is between others. DFT's are from central differences of 0.03 Å, which soften the turning of an X–H, so that a free H₂'s or HF's reads up to about 200i cm⁻¹. "}, "known_errors": ["This sort of step missed our check against measurements. Against 3 measured activation energies of hydrides' and HCl's sticking on Si(001) and Ge(001), with zero-point terms added and the lowest of our mechanisms for each, r²SCAN+rVV10 was off by 0.33 eV on average (98% of their mean size), and too low in each. On the same structures the error was 0.26 eV (77%) in HSE06-D3(BJ), 0.21 eV (62%) in rev-vdW-DF2, 0.19 eV (57%) in RPBE. An apparent activation energy of sticking is only a rough measure of the saddle's energy from the gas. These checks, and any counts of repeated searches, are from calculations in our DFT code, another code. On our DFT code's structures for 81 cases, VASP's barriers and energies differed from that code's by a mean 0.016 eV in r²SCAN+rVV10 (1.4% of their mean size), by 0.009 eV or less in HSE06-D3(BJ) and RPBE (under 1%), and by 0.031 eV in rev-vdW-DF2 (3%). In the 38 quickest of 64 cases that were repeated whole, r²SCAN+rVV10's values differed by a median 0.013 eV (1%). But three of those searches ended with another path or site, and had values up to fourfold, or 1.5 eV, apart.", "In 94 random steps of this kind, a second search with two to four times the tries found a path more than 0.1 eV lower, or one with no barrier, in 6, where barriers averaged 1.0 eV. Six slower ones hadn't ended, and neither search can find a mechanism that wasn't among its routes.", "In our DFT code, a finer k-mesh moved barriers and reaction energies by under 0.01 eV on average (under 1%), and by 0.17 eV at most.", "Energies are electronic ones, extrapolated to no smearing, with no zero-point, thermal or entropy terms and no spin–orbit coupling. They hold for this slab and coverage, and the slab's size wasn't varied for this case."], "reacting_bonds": {"site_and_mechanism": "SiCl₂CH₃ goes to the C atom and Cl to the Si atom", "bonds_to_form": ["Si111–C8", "Cl116–Si9"], "bonds_to_break": ["Si111–Cl116"]}, "outcome": "One saddle was found on the path.", "values": [{"quantity": "barrier", "definition": "The energy of the saddle less that of the path's start.", "eV": {"r²SCAN+rVV10": 0.52, "HSE06-D3(BJ)": 0.44, "rev-vdW-DF2": 0.46, "RPBE": 0.85, "ωB97M-V on a cluster": 0.51}, "agreement": "The slab's 3 methods with dispersion span 0.08 eV, or 15% of r²SCAN+rVV10's value.", "zero_point_term_to_add_eV": {"r²SCAN+rVV10": 0.01}}, {"quantity": "saddle's energy from the gas", "definition": "The energy of the saddle less that of the reactants apart. It's negative where the saddle lies below the gas's level.", "eV": {"r²SCAN+rVV10": -0.14, "HSE06-D3(BJ)": -0.39, "rev-vdW-DF2": -0.2, "RPBE": 1.07, "ωB97M-V on a cluster": -0.26}, "agreement": "The slab's 3 methods with dispersion agree on the sign, and span 0.25 eV, or 179% of r²SCAN+rVV10's value. RPBE, without dispersion, has the opposite sign to r²SCAN+rVV10.", "zero_point_term_to_add_eV": {"r²SCAN+rVV10": 0.03}}, {"quantity": "reverse barrier", "definition": "The energy of the saddle less that of the path's end.", "eV": {"r²SCAN+rVV10": 1.3, "HSE06-D3(BJ)": 1.42, "rev-vdW-DF2": 1.2, "RPBE": 0.94, "ωB97M-V on a cluster": 1.45}, "agreement": "The slab's 3 methods with dispersion span 0.22 eV, or 17% of r²SCAN+rVV10's value.", "zero_point_term_to_add_eV": {"r²SCAN+rVV10": -0.05}}, {"quantity": "largest rise", "definition": "Each method's own largest rise from one state to a later one, between the reactants and the products, among the states that it calculated. In r²SCAN+rVV10 it's from the path's start to the saddle.", "eV": {"r²SCAN+rVV10": 0.52, "HSE06-D3(BJ)": 0.44, "rev-vdW-DF2": 0.46, "RPBE": 1.07, "ωB97M-V on a cluster": 0.51}, "agreement": "The slab's 3 methods with dispersion span 0.08 eV, or 15% of r²SCAN+rVV10's value.", "zero_point_term_to_add_eV": {"r²SCAN+rVV10": 0.01}}, {"quantity": "adsorption energy", "definition": "The energy of the path's start less that of the reactants apart. It's negative where the gas binds, before it reacts. Only places near the reacting sites were searched.", "eV": {"r²SCAN+rVV10": -0.65, "HSE06-D3(BJ)": -0.83, "rev-vdW-DF2": -0.66, "RPBE": 0.22, "ωB97M-V on a cluster": -0.77}, "agreement": "The slab's 3 methods with dispersion agree on the sign, and span 0.18 eV, or 28% of r²SCAN+rVV10's value. RPBE, without dispersion, has the opposite sign to r²SCAN+rVV10.", "zero_point_term_to_add_eV": {"r²SCAN+rVV10": 0.02}}, {"quantity": "reaction energy", "definition": "The energy of the path's end less that of the reactants apart. It's negative where the step releases energy. The product is the minimum in which this path ends, and may not be the lowest.", "eV": {"r²SCAN+rVV10": -1.43, "HSE06-D3(BJ)": -1.81, "rev-vdW-DF2": -1.4, "RPBE": 0.13, "ωB97M-V on a cluster": -1.71}, "agreement": "The slab's 3 methods with dispersion agree on the sign, and span 0.41 eV, or 29% of r²SCAN+rVV10's value. RPBE, without dispersion, has the opposite sign to r²SCAN+rVV10.", "zero_point_term_to_add_eV": {"r²SCAN+rVV10": 0.08}}, {"quantity": "reaction energy to the lowest product found", "definition": "The same equation's energy, to the lowest product of a separate search over sites and conformers, which a learned potential proposed and DFT relaxed. No path to that product was calculated. This case's series take this value. Its route or site, before it relaxed: SiCl₂CH₃ goes to the C atom and Cl to the Si atom. In it C8 is bonded to Si9, Si6, Si26 and Si111; Si9 is bonded to C11, C23, C8 and Cl116; Si111 is bonded to C112, C8, Cl118 and Cl117; Cl116 is bonded to Si9.", "eV": {"r²SCAN+rVV10": -1.74, "HSE06-D3(BJ)": -2.11, "rev-vdW-DF2": -1.74, "RPBE": -0.09}, "agreement": "The slab's 3 methods with dispersion agree on the sign, and span 0.37 eV, or 21% of r²SCAN+rVV10's value. RPBE, without dispersion, has the same sign as r²SCAN+rVV10."}], "rate_constants": {"about": "log₁₀ of rates in s⁻¹ over one saddle at one site, by harmonic transition-state theory. Each takes its method's energies, and r²SCAN+rVV10's quantum vibrations of the atoms that the zero-point terms cover, with those under 50 cm⁻¹ raised to that. The spread is that of the methods with dispersion. It isn't the whole error, since tunnelling, other paths, anharmonic motion and the other atoms' entropy are left out. None is given where a barrier is too low for the theory, or from a molecule that the method binds by under 3kT. They haven't been checked against measurements, and aren't rates of growth or etching.", "tables": [{"of": "From the gas over the saddle. It's for a free site and an ideal gas at 1 Torr, and holds while adsorbed molecules mostly desorb again. None is given where they would mostly fill the site.", "rates": [{"celsius": 1100, "log10_per_second": {"r²SCAN+rVV10": 0.6, "HSE06-D3(BJ)": 1.6, "rev-vdW-DF2": 0.9, "RPBE": -3.8, "ωB97M-V on a cluster": 1.1}, "spread_in_decades": 1.0}, {"celsius": 1350, "log10_per_second": {"r²SCAN+rVV10": 0.7, "HSE06-D3(BJ)": 1.5, "rev-vdW-DF2": 0.9, "RPBE": -3.1, "ωB97M-V on a cluster": 1.1}, "spread_in_decades": 0.8}, {"celsius": 1600, "log10_per_second": {"r²SCAN+rVV10": 0.8, "HSE06-D3(BJ)": 1.5, "rev-vdW-DF2": 0.9, "RPBE": -2.5, "ωB97M-V on a cluster": 1.1}, "spread_in_decades": 0.7}]}, {"of": "From the path's start over the saddle. The molecule can desorb instead, so this doesn't rank gases by how readily they react.", "rates": [{"celsius": 1100, "log10_per_second": {"r²SCAN+rVV10": 9.5, "HSE06-D3(BJ)": 9.8, "rev-vdW-DF2": 9.7, "RPBE": null, "ωB97M-V on a cluster": 9.6}, "spread_in_decades": 0.3}, {"celsius": 1350, "log10_per_second": {"r²SCAN+rVV10": 9.8, "HSE06-D3(BJ)": 10.1, "rev-vdW-DF2": 10.0, "RPBE": null, "ωB97M-V on a cluster": 9.9}, "spread_in_decades": 0.3}, {"celsius": 1600, "log10_per_second": {"r²SCAN+rVV10": 10.1, "HSE06-D3(BJ)": 10.3, "rev-vdW-DF2": 10.2, "RPBE": null, "ωB97M-V on a cluster": 10.1}, "spread_in_decades": 0.2}]}, {"of": "Backwards from the path's end over the saddle.", "rates": [{"celsius": 1100, "log10_per_second": {"r²SCAN+rVV10": 8.6, "HSE06-D3(BJ)": 8.2, "rev-vdW-DF2": 9.0, "RPBE": 9.9, "ωB97M-V on a cluster": 8.1}, "spread_in_decades": 0.9}, {"celsius": 1350, "log10_per_second": {"r²SCAN+rVV10": 9.3, "HSE06-D3(BJ)": 9.0, "rev-vdW-DF2": 9.6, "RPBE": 10.4, "ωB97M-V on a cluster": 8.9}, "spread_in_decades": 0.7}, {"celsius": 1600, "log10_per_second": {"r²SCAN+rVV10": 9.9, "HSE06-D3(BJ)": 9.6, "rev-vdW-DF2": 10.1, "RPBE": 10.8, "ωB97M-V on a cluster": 9.5}, "spread_in_decades": 0.6}]}]}, "notes": ["HSE06-D3(BJ)'s exact exchange is on VASP's coarser grid (PRECFOCK = Fast). "], "states": {"about": "All of these are r²SCAN+rVV10's, unless a key names another method. An atom's number is its place in the cell, and a bonded neighbour is any atom within about 1.3 times the sum of the covalent radii, which at a saddle can be a mere contact. Energies count from the surface before the step, with any arriving gas far away. An imaginary wavenumber is from DFT's curvature along a direction that the optimiser's model gave, so its size is roughly a lower limit. Stiff vibrations are the harmonic ones above 1300 cm⁻¹, of the atoms around the reacting bonds alone. A slab's gap and edges are those of the whole thin slab at its k-points, surface states and underside included, so they aren't the material's own. Those points omit Γ, so they can overstate even the slab's gap, and serve only to compare states. Where a molecule has no bound empty level, its LUMO is a state of its box. The dipole is the whole cell's, and is positive where its positive end is on top. Bader's charges are from VASP's smooth valence density, in basins that critic2 found, and in tests lay up to 0.23 e from those of our DFT code (about 6% of Si's, and 10% of H's). ", "in_order": [{"state": "the surface before the step", "is": "a minimum", "stiff_vibrations_per_cm": [2136, 2199, 3039], "bonded_neighbours_Å": {"C8": "Si9 1.73, Si6 1.82, Si26 1.84", "Si9": "C8 1.73, C11 1.83, C23 1.83"}, "bader_charges_e": {"C8": -2.62, "Si9": 2.57}, "gap_eV": {"r²SCAN+rVV10": 2.01, "HSE06-D3(BJ)": 2.69}, "band_edges_from_the_vacuum_eV": {"r²SCAN+rVV10": {"highest_filled": -5.05, "lowest_empty": -3.04}, "HSE06-D3(BJ)": {"highest_filled": -5.43, "lowest_empty": -2.74}}, "dipole_e_Å": -0.06}, {"state": "the arriving gas", "is": "a molecule of SiCH₃Cl₃", "lengths_Å": {"Si111–Cl116": 2.04}, "stiff_vibrations_per_cm": [1435, 1436, 3029, 3120, 3124], "bonded_neighbours_Å": {"Si111": "C112 1.84, Cl117 2.04, Cl118 2.04, Cl116 2.04", "Cl116": "Si111 2.04"}, "bader_charges_e": {"Si111": 2.88, "Cl116": -0.75}, "homo_lumo_gap_eV": {"r²SCAN+rVV10": 7.5, "HSE06-D3(BJ)": 8.03}}, {"state": "the path's start", "is": "a minimum", "energy_eV": -0.65, "lengths_Å": {"Si111–C8": 4.1, "Cl116–Si9": 2.97, "Si111–Cl116": 2.08}, "stiff_vibrations_per_cm": [1416, 1433, 2115, 2188, 2972, 3054, 3080, 3116], "bonded_neighbours_Å": {"C8": "Si9 1.74, Si6 1.82, Si26 1.83", "Si9": "C8 1.74, C11 1.83, C23 1.83", "Si111": "C112 1.83, Cl117 2.03, Cl118 2.04, Cl116 2.08", "Cl116": "Si111 2.08"}, "bader_charges_e": {"C8": -2.64, "Si9": 2.6, "Si111": 2.85, "Cl116": -0.74, "sum over the atoms from the gas": 0.01}, "gap_eV": {"r²SCAN+rVV10": 2.3, "HSE06-D3(BJ)": 2.94}, "dipole_e_Å": 0.04}, {"state": "the saddle", "is": "a saddle", "energy_eV": -0.14, "lengths_Å": {"Si111–C8": 2.89, "Cl116–Si9": 2.24, "Si111–Cl116": 2.29}, "angles_deg": {"Cl116–Si111–C8": 71, "Si111–Cl116–Si9": 96}, "stiff_vibrations_per_cm": [1414, 1440, 2078, 2244, 3022, 3044, 3121, 3161], "bonded_neighbours_Å": {"C8": "Si9 1.78, Si6 1.83, Si26 1.88", "Si9": "C8 1.78, C11 1.84, C23 1.86, Cl116 2.24", "Si111": "C112 1.85, Cl118 2.04, Cl117 2.09, Cl116 2.29", "Cl116": "Si9 2.24, Si111 2.29"}, "bader_charges_e": {"C8": -2.57, "Si9": 2.74, "Si111": 2.62, "Cl116": -0.76, "sum over the atoms from the gas": -0.18}, "gap_eV": {"r²SCAN+rVV10": 2.4, "HSE06-D3(BJ)": 3.02}, "dipole_e_Å": -0.11}, {"state": "the path's end", "is": "a minimum", "energy_eV": -1.43, "lengths_Å": {"Si111–C8": 1.98, "Cl116–Si9": 2.08, "Si111–Cl116": 3.4}, "stiff_vibrations_per_cm": [1444, 1451, 2256, 2319, 3035, 3035, 3109, 3168], "bonded_neighbours_Å": {"C8": "Si9 1.90, Si6 1.90, Si111 1.98, Si26 2.06", "Si9": "C11 1.86, C23 1.89, C8 1.90, Cl116 2.08", "Si111": "C112 1.88, C8 1.98, Cl118 2.06, Cl117 2.10", "Cl116": "Si9 2.08"}, "bader_charges_e": {"C8": -2.61, "Si9": 2.76, "Si111": 2.7, "Cl116": -0.76, "sum over the atoms from the gas": -0.16}, "gap_eV": {"r²SCAN+rVV10": 3.76, "HSE06-D3(BJ)": 4.38}, "dipole_e_Å": -0.38}]}, "structures": {"about": "Positions in Å of the reacting groups and the atoms that hold them, with the vacuum along +z. The slab is periodic in its plane, so two bonded atoms may be printed a cell apart. The minima and saddles are r²SCAN+rVV10's.", "the path's start": "Si6 6.22 2.58 13.33; C8 6.21 4.40 13.32; Si9 4.64 5.11 13.10; C11 4.47 6.92 13.29; C23 3.53 4.39 11.83; Si26 7.11 5.03 11.85; Si111 4.93 5.27 17.12; C112 6.61 4.66 16.72; H113 7.35 5.19 17.33; H114 6.68 3.59 16.93; H115 6.81 4.82 15.65; Cl116 3.54 4.47 15.79; Cl117 4.30 4.69 18.96; Cl118 4.77 7.29 16.99", "the saddle": "Si6 6.21 2.56 13.32; C8 6.20 4.39 13.40; Si9 4.57 5.09 13.21; C11 4.47 6.93 13.30; C23 3.54 4.40 11.83; Si26 7.11 5.03 11.89; Si111 5.74 4.26 16.25; C112 7.34 3.34 16.39; H113 7.62 3.46 17.44; H114 7.20 2.28 16.18; H115 8.10 3.76 15.74; Cl116 3.72 4.46 15.19; Cl117 4.69 3.28 17.78; Cl118 5.98 6.19 16.86", "the path's end": "Si6 6.19 2.44 13.30; C8 6.17 4.31 13.62; Si9 4.45 5.09 13.40; C11 4.51 6.95 13.29; C23 3.56 4.41 11.87; Si26 7.10 5.02 11.92; Si111 6.66 4.19 15.54; C112 8.13 3.24 16.23; H113 8.08 3.48 17.30; H114 7.95 2.16 16.15; H115 9.13 3.47 15.87; Cl116 3.35 4.86 15.15; Cl117 5.27 3.08 16.66; Cl118 6.66 5.98 16.56"}, "run_times": ["relaxations with the learned potential PET-MAD and D3(BJ) (110 atoms): 46 s on 8 vCPUs (AMD EPYC).", "search for the step's paths with the learned potential PET-MAD and D3(BJ) (118 atoms): 2,685 s on 16 vCPUs (AMD EPYC).", "search for the lowest product with the learned potential PET-MAD and D3(BJ) (118 atoms): 263 s on 16 vCPUs (AMD EPYC).", "single points of a molecule or a capped cluster in HSE06-D3(BJ), ωB97M-V, r²SCAN+rVV10, in a triple-zeta basis, in PySCF (47 atoms): 791 s on 32 vCPUs (Intel Xeon).", "single points of a molecule or a capped cluster in HSE06-D3(BJ), ωB97M-V, r²SCAN+rVV10, in a triple-zeta basis, in PySCF (8 atoms): 44 s on 8 vCPUs (Intel Xeon).", "single points of a molecule or a capped cluster in HSE06-D3(BJ), ωB97M-V, r²SCAN+rVV10, in a triple-zeta basis, in PySCF, in which at least one calculation stopped for want of memory, 3 runs (55 atoms): 403 to 549 s each on 32 vCPUs (AMD EPYC, Intel Xeon).", "single points of a molecule or a capped cluster in HSE06-D3(BJ), ωB97M-V, r²SCAN+rVV10, in a triple-zeta basis, in PySCF, 3 runs (55 atoms): 913 to 1,081 s each on 60 vCPUs (AMD EPYC, Intel Xeon)."]}